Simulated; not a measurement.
{"formula": "V2RhPt5", "space_group": "Amm2", "property": "magnetic moments under pressure", "method": {"name": "r²SCAN, from cells of slightly less and more volume with the shape and atoms relaxed, at 0 K", "program": "dft", "known_error": "In our tests of r²SCAN on three strongly magnetic metals, the net moment's fall with pressure was within 12% of the measured one in two of them, but three times too small in YFe₂, and in 29 crystals whose d ln m/d ln V was 1 or more, another meta-GGA found no magnetic order in half, and typically differed by a factor of two in the rest."}, "notes": ["The values leave out spin–orbit coupling.", "The remaining notes are on the crystal's structure and ground state.", "r²SCAN can give a metal moments that are too large, or that the real one lacks, and can choose the wrong order."], "caution": "The crystal's structure or ground state is in some doubt; see the notes after the results.", "values": {"log_moment_slope_with_log_volume": 5.29, "hydrostatic_bulk_modulus_GPa": 257}, "structure": {"cell": {"a": 4.445, "b": 5.47, "c": 9.544}, "sites": [["V", "2a", 0, 0, 0], ["V", "2b", 0.5, 0, 0.3375], ["Rh", "2a", 0, 0, 0.4991], ["Pt", "2b", 0.5, 0, 0.8382], ["Pt", "4d", 0, 0.2453, 0.2518], ["Pt", "4e", 0.5, 0.2493, 0.0832]], "relaxed_in": "r²SCAN", "starting_structure": "a calculated one from the Open Quantum Materials Database"}, "ground_state": {"method": "r²SCAN", "program": "dft", "energy_above_hull_meV_per_atom": 22, "magnetic_order": "ferromagnetic", "kind_of_order_is_decided_in_this_method": false}, "notes_on_the_results": {"notes": ["With 2% less and more volume (steps of 0.02 in ln V), and the shape and atoms relaxed, in the same magnetic order, the pressure changes by +5.42 and −4.85 GPa, which is a bulk modulus of 257 GPa. Each 1% of volume changes a by 0.33%, b by 0.32% and c by 0.35%.", "The integral of the spin density's size, which is 0.41 μB per atom, changes by −10.32% when squeezed and by +10.83% when stretched, so d ln m/d ln V is 5.29. The net moment changes by +0.057 and −0.052 μB per formula unit.", "The remaining notes are on the crystal's structure and ground state.", "The magnetic order is undecided, since the lowest states are too close to rank with confidence."]}, "run_times": {"this_property": ["r²SCAN relaxation in a fixed cell, 8 runs (8 atoms, 768 k-points, spin-polarised): from 32 s to 1.9 min (both of those: 2 steps) on 16 vCPUs (Intel Xeon), summing to 8.9 min."]}}